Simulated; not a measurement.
{"formula": "C10H6N2S2", "space_group": "C2/c", "property": "orbital make-up of the electronic states", "method": {"name": "r²SCAN+rVV10, with Löwdin's projections of the states", "program": "our DFT code", "known_error": "In our tests on 61 crystals, our DFT code and VASP agreed within 0.05 eV on a centre and 1 point on a share nine times in ten, but another choice of orbitals often changes a share by 10 to 60% of itself, and typically moves a centre by 0.1 eV, or by 0.3 for an early metal's d and 0.7 for a metal's p."}, "notes": ["Our DFT code projects the states on free atoms' orbitals, made orthogonal by Löwdin's method, and our own script averages over energy, so counts and shares are approximate.", "A shell's centre is the mean energy of the middle 80% of its filled states, over all its element's atoms, and its marks are the means around their 10% and 90% points. Its count includes its share of the bonds, so a formally empty shell has one too.", "What a shell has below the lowest energy that is counted, as in the 2s bands of N, O and F, is left out, so its count can be short.", "Energies are from the valence-band top, and states are counted down to −12 eV. A shell may have gaps between its marks, so its centre is a mean and needn't be a level. Weight in a distant band can pull a mark far out, and the centre too.", "The shares of the highest filled and the lowest empty state are means over any states that are degenerate with them. Those within 0.3 eV can differ, since a flatter band nearby can outweigh that state.", "The rest of the states lies in shells that aren't named, such as most elements' outer s, or in no orbital, as between the atoms."], "caution": "The crystal's structure or ground state is in some doubt; see the notes after the results.", "values": {"filled_shells": {"C 2p": {"electrons_per_atom": 2.6, "centre_eV": -5.29, "lower_mark_eV": -9.5, "upper_mark_eV": -1.5}, "H 1s": {"electrons_per_atom": 0.7, "centre_eV": -6.2, "lower_mark_eV": -10.0, "upper_mark_eV": -3.3}, "N 2p": {"electrons_per_atom": 3.5, "centre_eV": -3.72, "lower_mark_eV": -8.9, "upper_mark_eV": -1.1}, "S 3p": {"electrons_per_atom": 3.9, "centre_eV": -3.25, "lower_mark_eV": -6.8, "upper_mark_eV": -0.3}}, "shares_within_0.3_eV_of_the_valence_band_top_percent": {"S 3p": 65, "C 2p": 21, "N 2p": 9, "H 1s": 1, "the rest": 5}, "shares_within_0.3_eV_of_the_conduction_band_bottom_percent": {"C 2p": 51, "S 3p": 23, "N 2p": 18, "the rest": 8}, "shares_of_the_highest_filled_state_percent": {"S 3p": 67, "C 2p": 19, "N 2p": 9, "the rest": 4}, "shares_of_the_lowest_empty_state_percent": {"C 2p": 50, "S 3p": 23, "N 2p": 18, "the rest": 8}}, "structure": {"cell": {"a": 12.199, "b": 7.239, "c": 10.219, "beta": 106.91}, "sites": [["C", "8f", 0.0432, 0.0195, 0.2126], ["C", "8f", 0.0672, 0.1768, 0.1449], ["C", "8f", 0.1066, 0.1387, 0.7053], ["C", "8f", 0.1475, 0.1661, 0.0723], ["C", "8f", 0.1841, 0.1371, 0.6291], ["H", "8f", 0.0965, 0.2633, 0.7593], ["H", "8f", 0.1668, 0.2891, 0.0219], ["H", "8f", 0.2321, 0.261, 0.6211], ["N", "8f", 0.2044, 0.012, 0.0625], ["S", "8f", 0.0066, 0.3852, 0.353]], "relaxed_in": "r²SCAN+rVV10", "starting_structure": "a measured one from the Crystallography Open Database"}, "ground_state": {"method": "r²SCAN+rVV10", "program": "our DFT code", "energy_above_hull_meV_per_atom": 256, "magnetic_order": "none"}, "notes_on_the_results": {"notes": ["The remaining notes are on the crystal's structure and ground state.", "In our tests on crystals of molecules, so narrow a gap in r²SCAN+rVV10 was typically 25 to 40% narrower than HSE06's, which may itself be too narrow."]}, "run_times": {"this_property": ["Our DFT code, r²SCAN+rVV10 single point with density of states (40 atoms, 48 k-points, 486-point k-mesh for the density of states): 38 s on 16 vCPUs (AMD EPYC)."]}}